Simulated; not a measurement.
{"material": "ZrVSi on CdSe(0001)", "family": "metallic compounds on III–V and II–VI semiconductors", "design": {"semiconductor": "CdSe", "face": "(0001)", "contact": "ZrVSi"}, "name": "ZrVSi on CdSe(0001)", "semiconductor": "CdSe", "semiconductor_face": "(0001)", "contact": "ZrVSi", "contact_structure": "relaxed from COD 9008332", "contact_space_group": "P4/nmm", "spin": "none, so any magnetic order is left out", "terminating_element": null, "segregated_element": null, "method": "Periodic cells of alternating semiconductor and contact, each with two interfaces and its own orientation of the contact, which takes the strain. The learned potential PET-MAD chose each cell's endings and arrangement. Our DFT code then relaxed all but the semiconductor's middle in r²SCAN (PAW, 480 eV). A barrier joins r²SCAN's Fermi level to the bulk's HSE06 band edges through the electrostatic potential in that middle, with spin–orbit coupling in the valence edge. It is the named face's, and the interface energy is the mean of that face's and the opposite one's. The interface energy is against the bulk semiconductor and the strained contact, whose strain energy is the learned potential's, at the chemical potentials given, which are in the middle of any range that is left free, and against the pure element for any added atoms. That with no reservoir has each cell at the potentials that favour it least, of those that the two crystals allow. A relaxation has settled once its forces are under 0.12 eV/Å and the next step promises under 0.03 eV, or once they are under 0.35 eV/Å and two steps have gained under 0.03 eV.", "check_against_measurements": {"summary": "This method failed its comparison with measurements on such contacts. Against 47 published barriers of cleanly laid contacts on III–V crystals, nearly all pure metals and two on an antimony-covered face, it was 0.30 eV off (root mean square), and 0.19 eV too low on average. The difference between two contacts on one crystal was 0.22 eV off, which is worse than the 0.17 eV of predicting none, though the difference between two semiconductors under one metal did beat that. These compounds, the ordered alloys and interface energies are unchecked. So these values are this method's, and aren't known to be a real contact's.", "properties": {}}, "notes": ["on this polar face the barrier is rough, as the potential's slope in the semiconductor's middle is followed in a straight line to the face", "every interface is clean and at 0 K; the search lets the outer 3 to 4 Å of each crystal mix, which for a reactive metal can take up most or all of the contact, as that may be only 11 Å thick", "the search is short and can miss the lowest arrangement, and the barriers have no image lowering or band bending", "the k-mesh is shifted to leave out the zone's centre, so states at a band's very edge aren't sampled; a negative barrier means that the Fermi level lies in the band, and its size is rough", "VASP supplied the band edges' small steps from the k-mesh to the true extrema, and the spin–orbit shift", "the search could add or remove outer atoms, so the element that meets the contact needn't be the one that usually ends this face", "the comparison with measurements above has no II–VI crystal; in a separate one, electron barriers on ZnS, ZnTe and CdTe were nearly 0.4 eV too low"], "caution": "Some of these results are doubtful; see the notes after them.", "electron_barrier_eV": -0.75, "hole_barrier_eV": 2.16, "hse06_band_gap_eV": 1.41, "interface_energy_J_per_m2": -0.63, "interface_energy_with_no_reservoir_J_per_m2": 1.81, "values_are": "means over the cells", "cells_without_a_result": 0, "barrier_standard_error_eV": 0.14, "barrier_standard_error_is": "from the 0.14 eV by which such a contact's cells usually scatter", "chemical_potentials_against_the_elements_eV": {"Cd": -0.76, "Se": -0.76, "Zr": -0.81, "V": -0.81, "Si": -0.81}, "cells": [{"contact_face": "(001)", "contact_strains_percent": [2.3, -1.6], "area_angstrom2": 81.8, "formula": "Cd34Se41Si24V24Zr36", "electron_barrier_eV": -0.75, "hole_barrier_eV": 2.16, "interface_energy_J_per_m2": -0.63, "rough_electron_barrier_at_the_opposite_face_eV": 0.49, "depth_of_the_deepest_atom_whose_bonding_differs_from_the_bulks_angstrom": 4.4, "k_mesh": [4, 4, 1], "largest_force_eV_per_angstrom": 0.086, "relaxation_settled": true, "thickest_mixed_layer_angstrom": 0.0, "contact_atoms": 84, "contact_atoms_over_3.6_angstrom_from_the_semiconductors": 60, "structure_from_the_learned_potential": {"lattice_angstrom": [[0.0, 7.528, 0.0], [-10.865, -3.764, 0.0], [-5.426, 0.116, 43.699]], "species": ["Si", "Si", "Si", "Si", "Si", "Si", "Zr", "Zr", "Zr", "Zr", "Zr", "Zr", "Zr", "Zr", "Zr", "Zr", "Zr", "Zr", "Se", "Se", "Se", "Se", "Se", "Se", "Cd", "Cd", "Cd", "Cd", "Se", "Se", "Se", "Se", "Se", "Cd", "Cd", "Cd", "Cd", "Cd", "Se", "Se", "Se", "Se", "Se", "Cd", "Cd", "Cd", "Cd", "Cd", "Se", "Se", "Se", "Se", "Se", "Cd", "Cd", "Cd", "Cd", "Cd", "Se", "Se", "Se", "Se", "Se", "Cd", "Cd", "Cd", "Cd", "Cd", "Se", "Se", "Se", "Se", "Se", "Cd", "Cd", "Cd", "Cd", "Cd", "Se", "Se", "Se", "Se", "Se", "Cd", "Cd", "Cd", "Cd", "Cd", "Se", "Se", "Se", "Se", "Se", "Zr", "Zr", "Zr", "Zr", "Zr", "Zr", "Zr", "Zr", "Zr", "Zr", "Zr", "Zr", "Si", "Si", "Si", "Si", "Si", "Si", "V", "V", "V", "V", "V", "V", "V", "V", "V", "V", "V", "V", "Si", "Si", "Si", "Si", "Si", "Si", "Zr", "Zr", "Zr", "Zr", "Zr", "Zr", "Zr", "Zr", "Zr", "Zr", "Zr", "Zr", "Si", "Si", "Si", "Si", "Si", "Si", "V", "V", "V", "V", "V", "V", "V", "V", "V", "V", "V", "V"], "cartesian_positions_angstrom": [[-1.816, 0.369, -17.595], [-9.057, 4.133, -17.595], [-1.815, 4.134, -17.584], [-9.057, 0.37, -17.583], [-5.434, 4.134, -17.576], [-5.437, 0.37, -17.575], [-3.626, 2.254, -16.814], [-3.627, 6.016, -16.81], [-0.003, 2.257, -16.813], [-7.246, -1.51, -16.814], [-7.245, 2.252, -16.811], [-0.003, 6.012, -16.811], [-1.805, 0.366, -14.856], [-9.07, 4.13, -14.858], [-1.788, 4.139, -14.752], [-9.085, 0.375, -14.752], [-5.412, 4.137, -14.746], [-5.46, 0.372, -14.746], [-3.594, 2.225, -13.97], [-3.597, 6.046, -13.958], [-7.28, -1.54, -13.97], [-7.277, 2.284, -13.962], [-0.004, 2.2, -13.932], [-0.004, 6.067, -13.928], [-1.901, 4.047, -11.764], [-8.97, 0.285, -11.763], [-5.691, 4.044, -11.746], [-5.186, 0.284, -11.74], [-10.868, -3.787, -9.636], [-6.557, 3.732, -9.278], [-4.31, -0.032, -9.278], [-8.713, -0.012, -9.184], [-2.155, 3.752, -9.184], [-10.866, -1.464, -8.417], [-6.49, -1.276, -8.39], [-8.88, 2.567, -8.412], [-1.988, 6.33, -8.411], [-4.377, 2.486, -8.39], [-10.865, -1.255, -5.757], [-6.519, -1.255, -5.757], [-8.692, 2.509, -5.757], [-2.173, 6.273, -5.757], [-4.346, 2.509, -5.757], [-8.692, 0.0, -4.877], [-4.346, 0.0, -4.877], [-6.519, 3.764, -4.877], [0.0, 0.0, -4.877], [-2.173, 3.764, -4.877], [-8.692, 0.0, -2.212], [-4.346, 0.0, -2.212], [-6.519, 3.764, -2.212], [0.0, 0.0, -2.212], [-2.173, 3.764, -2.212], [-10.865, -1.255, -1.332], [-6.519, -1.255, -1.332], [-8.692, 2.509, -1.332], [-2.173, 6.273, -1.332], [-4.346, 2.509, -1.332], [-10.865, -1.255, 1.332], [-6.519, -1.255, 1.332], [-8.692, 2.509, 1.332], [-2.173, 6.273, 1.332], [-4.346, 2.509, 1.332], [-8.692, 0.0, 2.212], [-4.346, 0.0, 2.212], [-6.519, 3.764, 2.212], [0.0, 0.0, 2.212], [-2.173, 3.764, 2.212], [-8.692, 0.0, 4.877], [-4.346, 0.0, 4.877], [-6.519, 3.764, 4.877], [0.0, 0.0, 4.877], [-2.173, 3.764, 4.877], [-10.865, -1.255, 5.757], [-6.519, -1.255, 5.757], [-8.692, 2.509, 5.757], [-2.173, 6.273, 5.757], [-4.346, 2.509, 5.757], [-10.868, -1.412, 8.463], [-6.53, -1.253, 8.418], [-8.966, 2.631, 8.486], [-1.904, 6.395, 8.486], [-4.341, 2.51, 8.418], [-6.634, 3.66, 8.885], [-4.236, -0.106, 8.889], [-2.099, 3.858, 8.998], [-8.773, 0.096, 9.006], [-10.864, -3.487, 10.334], [-10.866, 0.467, 11.69], [-7.263, 4.253, 11.679], [-3.609, 0.488, 11.681], [-3.603, 4.252, 11.682], [-7.266, 0.49, 11.684], [-1.773, 6.148, 12.552], [-9.097, 2.387, 12.554], [-5.435, -1.397, 12.57], [-5.434, 2.368, 12.571], [-1.775, 2.335, 12.572], [-9.092, -1.428, 12.573], [-10.865, -3.279, 14.507], [-3.613, 4.248, 14.541], [-10.866, 0.484, 14.545], [-7.254, 0.485, 14.542], [-3.615, 0.483, 14.544], [-7.252, 4.247, 14.544], [-1.806, 6.132, 15.317], [-9.061, 2.368, 15.318], [-5.433, 2.366, 15.32], [-5.434, -1.398, 15.32], [-1.808, 2.362, 15.322], [-9.058, -1.401, 15.323], [-5.432, 4.248, 17.085], [-9.062, 4.247, 17.086], [-1.805, 0.483, 17.086], [-5.436, 0.484, 17.085], [-9.057, 0.486, 17.086], [-1.811, 4.249, 17.085], [-3.622, 2.366, 17.116], [-7.25, 2.367, 17.116], [-10.869, 2.371, 17.118], [-3.622, 6.131, 17.115], [-7.249, -1.398, 17.116], [-10.869, -1.403, 17.119], [-3.62, 4.247, 18.88], [-7.243, 4.247, 18.88], [-10.864, -3.281, 18.887], [-3.62, 0.483, 18.88], [-7.243, 0.483, 18.88], [-10.864, 0.483, 18.88], [-5.431, 2.367, 19.684], [-9.053, 2.367, 19.686], [-1.809, 6.13, 19.686], [-5.431, -1.397, 19.684], [-9.053, -1.397, 19.685], [-1.809, 2.367, 19.685], [-3.619, 4.251, 21.745], [-7.242, 4.251, 21.745], [-10.864, -3.277, 21.747], [-3.619, 0.487, 21.747], [-7.242, 0.487, 21.747], [-10.863, 0.487, 21.746], [-5.431, 2.369, 22.551], [-9.054, 2.368, 22.553], [-1.808, 6.131, 22.553], [-5.431, -1.397, 22.551], [-9.054, -1.396, 22.552], [-1.808, 2.368, 22.553], [-5.432, 4.25, 24.313], [-9.057, 4.25, 24.315], [-1.804, 0.486, 24.315], [-5.433, 0.486, 24.309], [-9.061, 0.486, 24.314], [-1.807, 4.25, 24.316], [-3.622, 2.374, 24.344], [-7.246, 2.374, 24.344], [-10.866, 2.369, 24.349], [-3.622, 6.127, 24.343], [-7.246, -1.4, 24.343], [-10.866, -1.395, 24.349]]}, "structure_relaxed_in_r2scan": {"lattice_angstrom": [[0.0, 7.528, 0.0], [-10.865, -3.764, 0.0], [-5.434, 0.123, 43.748]], "species": ["Si", "Si", "Si", "Si", "Si", "Si", "Zr", "Zr", "Zr", "Zr", "Zr", "Zr", "Zr", "Zr", "Zr", "Zr", "Zr", "Zr", "Se", "Se", "Se", "Se", "Se", "Se", "Cd", "Cd", "Cd", "Cd", "Se", "Se", "Se", "Se", "Se", "Cd", "Cd", "Cd", "Cd", "Cd", "Se", "Se", "Se", "Se", "Se", "Cd", "Cd", "Cd", "Cd", "Cd", "Se", "Se", "Se", "Se", "Se", "Cd", "Cd", "Cd", "Cd", "Cd", "Se", "Se", "Se", "Se", "Se", "Cd", "Cd", "Cd", "Cd", "Cd", "Se", "Se", "Se", "Se", "Se", "Cd", "Cd", "Cd", "Cd", "Cd", "Se", "Se", "Se", "Se", "Se", "Cd", "Cd", "Cd", "Cd", "Cd", "Se", "Se", "Se", "Se", "Se", "Zr", "Zr", "Zr", "Zr", "Zr", "Zr", "Zr", "Zr", "Zr", "Zr", "Zr", "Zr", "Si", "Si", "Si", "Si", "Si", "Si", "V", "V", "V", "V", "V", "V", "V", "V", "V", "V", "V", "V", "Si", "Si", "Si", "Si", "Si", "Si", "Zr", "Zr", "Zr", "Zr", "Zr", "Zr", "Zr", "Zr", "Zr", "Zr", "Zr", "Zr", "Si", "Si", "Si", "Si", "Si", "Si", "V", "V", "V", "V", "V", "V", "V", "V", "V", "V", "V", "V"], "cartesian_positions_angstrom": [[-1.818, 0.376, -17.69], [-9.055, 4.141, -17.691], [-1.816, 4.14, -17.656], [-9.058, 0.376, -17.656], [-5.434, 4.141, -17.65], [-5.439, 0.375, -17.65], [-3.622, 2.252, -16.872], [-3.622, 6.028, -16.87], [-0.004, 2.247, -16.881], [-7.252, -1.511, -16.87], [-7.251, 2.264, -16.872], [-0.004, 6.033, -16.882], [-1.812, 0.373, -14.941], [-9.061, 4.136, -14.941], [-1.795, 4.141, -14.806], [-9.078, 0.378, -14.808], [-5.415, 4.14, -14.806], [-5.459, 0.376, -14.805], [-3.6, 2.231, -14.022], [-3.6, 6.044, -14.017], [-7.275, -1.532, -14.02], [-7.273, 2.281, -14.02], [-0.004, 2.209, -14.002], [-0.004, 6.065, -14.001], [-1.866, 4.068, -11.808], [-9.005, 0.305, -11.809], [-5.587, 4.056, -11.77], [-5.285, 0.294, -11.769], [-10.866, -3.778, -9.589], [-6.559, 3.745, -9.281], [-4.308, -0.019, -9.282], [-8.7, -0.012, -9.192], [-2.166, 3.752, -9.191], [-10.866, -1.424, -8.437], [-6.476, -1.27, -8.41], [-8.849, 2.556, -8.434], [-2.017, 6.321, -8.434], [-4.39, 2.493, -8.41], [-10.865, -1.255, -5.757], [-6.519, -1.255, -5.757], [-8.692, 2.509, -5.757], [-2.173, 6.273, -5.757], [-4.346, 2.509, -5.757], [-8.692, 0.0, -4.877], [-4.346, 0.0, -4.877], [-6.519, 3.764, -4.877], [0.0, 0.0, -4.877], [-2.173, 3.764, -4.877], [-8.692, 0.0, -2.212], [-4.346, 0.0, -2.212], [-6.519, 3.764, -2.212], [0.0, 0.0, -2.212], [-2.173, 3.764, -2.212], [-10.865, -1.255, -1.332], [-6.519, -1.255, -1.332], [-8.692, 2.509, -1.332], [-2.173, 6.273, -1.332], [-4.346, 2.509, -1.332], [-10.865, -1.255, 1.332], [-6.519, -1.255, 1.332], [-8.692, 2.509, 1.332], [-2.173, 6.273, 1.332], [-4.346, 2.509, 1.332], [-8.692, 0.0, 2.212], [-4.346, 0.0, 2.212], [-6.519, 3.764, 2.212], [0.0, 0.0, 2.212], [-2.173, 3.764, 2.212], [-8.692, 0.0, 4.877], [-4.346, 0.0, 4.877], [-6.519, 3.764, 4.877], [0.0, 0.0, 4.877], [-2.173, 3.764, 4.877], [-10.865, -1.255, 5.757], [-6.519, -1.255, 5.757], [-8.692, 2.509, 5.757], [-2.173, 6.273, 5.757], [-4.346, 2.509, 5.757], [-10.875, -1.541, 8.513], [-6.522, -1.294, 8.408], [-8.989, 2.59, 8.452], [-1.891, 6.36, 8.45], [-4.356, 2.473, 8.408], [-6.673, 3.613, 8.858], [-4.208, -0.146, 8.853], [-2.068, 3.817, 8.829], [-8.812, 0.047, 8.844], [-10.866, -3.239, 11.07], [-10.869, 0.503, 11.696], [-7.299, 4.279, 11.664], [-3.573, 0.523, 11.663], [-3.668, 4.28, 11.598], [-7.205, 0.516, 11.596], [-1.829, 6.112, 12.524], [-9.043, 2.342, 12.524], [-5.439, -1.373, 12.554], [-5.434, 2.393, 12.554], [-1.84, 2.449, 12.573], [-9.032, -1.32, 12.574], [-10.869, -3.247, 14.423], [-3.616, 4.272, 14.51], [-10.87, 0.513, 14.539], [-7.257, 0.512, 14.51], [-3.626, 0.508, 14.521], [-7.247, 4.272, 14.521], [-1.811, 6.161, 15.321], [-9.066, 2.399, 15.322], [-5.437, 2.389, 15.323], [-5.436, -1.374, 15.32], [-1.811, 2.384, 15.333], [-9.06, -1.378, 15.331], [-5.435, 4.267, 17.07], [-9.059, 4.271, 17.071], [-1.815, 0.501, 17.072], [-5.439, 0.509, 17.071], [-9.062, 0.507, 17.073], [-1.812, 4.274, 17.073], [-3.625, 2.384, 17.102], [-7.252, 2.39, 17.1], [-10.87, 2.388, 17.104], [-3.625, 6.152, 17.098], [-7.246, -1.376, 17.099], [-10.869, -1.377, 17.106], [-3.628, 4.267, 18.856], [-7.246, 4.269, 18.855], [-10.87, -3.26, 18.859], [-3.629, 0.501, 18.857], [-7.246, 0.504, 18.858], [-10.87, 0.504, 18.86], [-5.437, 2.385, 19.684], [-9.059, 2.386, 19.68], [-1.814, 6.146, 19.681], [-5.438, -1.379, 19.682], [-9.061, -1.377, 19.682], [-1.816, 2.385, 19.681], [-3.626, 4.264, 21.707], [-7.249, 4.263, 21.709], [-10.871, -3.264, 21.709], [-3.627, 0.501, 21.712], [-7.247, 0.5, 21.71], [-10.868, 0.5, 21.709], [-5.438, 2.384, 22.541], [-9.061, 2.382, 22.54], [-1.814, 6.144, 22.541], [-5.437, -1.385, 22.541], [-9.06, -1.383, 22.54], [-1.814, 2.382, 22.54], [-5.438, 4.262, 24.295], [-9.065, 4.263, 24.298], [-1.804, 0.5, 24.294], [-5.438, 0.499, 24.288], [-9.07, 0.498, 24.294], [-1.81, 4.262, 24.298], [-3.621, 2.391, 24.318], [-7.254, 2.389, 24.319], [-10.869, 2.38, 24.326], [-3.623, 6.136, 24.32], [-7.252, -1.392, 24.319], [-10.871, -1.383, 24.326]]}}], "notes_on_the_results": {"notes": ["in cell 1 the two interfaces together are rich in the semiconductor's anions, as the search could choose among a face's endings and add atoms; a real contact with fewer to draw on could have another barrier", "at electron barriers under 0.16 eV the Fermi level is inside r²SCAN's own conduction band, whose electrons may hold the barrier up", "a negative interface energy may mean that the two crystals gain by reacting, or may come from where a free chemical potential was put in its range. The barrier is that of the arrangements found, and another search could give a different one", "the search could add or remove atoms at the chemical potentials given, as if from a reservoir, and the interface energy includes what that gained; had the two crystals been their only source, with pure elements left over, the same cells would give 1.81 J/m², or less if those elements reacted in turn", "the calculated gap is 0.2 to 0.4 eV narrower than the measured one"]}, "run_times": ["structure search with the learned potential PET-MAD, 2 runs (159 to 190 atoms): 598 to 1,407 s each on 16 vCPUs (AMD EPYC, Intel Xeon).", "r²SCAN relaxation in our DFT code (159 atoms): 483 s on 16 vCPUs (AMD EPYC).", "r²SCAN single point in our DFT code (159 atoms): 453 s on 60 vCPUs (AMD EPYC)."]}